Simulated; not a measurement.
{"formula": "C14H19NO", "space_group": "C2", "property": "electric field gradients and quadrupole couplings", "method": {"name": "r²SCAN+rVV10", "program": "dft", "known_error": "In our tests on 74 crystals, 83 quadrupole couplings of various elements lay typically 10% from the measured ones, and within 25% four times in five, though small ones can be far off."}, "notes": ["The gradients are for atoms at rest. Vzz is the tensor's principal value of largest size. A coupling is the size of eQVzz/h, for the isotope's tabulated quadrupole moment Q (Stone, IAEA, INDC(NDS)-0833, 2021). A site's number counts its element's sites in the structure's order.", "Our tests had no ²H, and no ¹⁴N in a molecule. Where water or a CH₃, NH₃ or NH₄ group turns, a measured coupling is an average, and can be far smaller.", "The remaining notes are on the crystal's structure and ground state.", "In a crystal of molecules, the gap in r²SCAN+rVV10 was typically 35 to 45% narrower than by G₀W₀ in our tests."], "caution": "Some of these results are doubtful; see the notes after them.", "structure": {"cell": {"a": 6.824, "b": 9.505, "c": 18.213, "beta": 91.03}, "sites": [["C", "4c", 0.0357, 0, 0.2067], ["C", "4c", 0.0266, 0.4316, 0.1352], ["C", "4c", 0.0395, 0.1696, 0.3063], ["C", "4c", 0.1324, 0.0666, 0.2647], ["C", "4c", 0.138, 0.2418, 0.3687], ["C", "4c", 0.1547, 0.2023, 0.7125], ["C", "4c", 0.1443, 0.7607, 0.6291], ["C", "4c", 0.1579, 0.0329, 0.8128], ["C", "4c", 0.1569, 0.8358, 0.9062], ["C", "4c", 0.2332, 0.6536, 0.5793], ["C", "4c", 0.2507, 0.1354, 0.7707], ["C", "4c", 0.2404, 0.4691, 0.1197], ["C", "4c", 0.252, 0.0785, 0.9422], ["C", "4c", 0.244, 0.6857, 0.4997], ["H", "4c", 0.0173, 0.3563, 0.1803], ["H", "4c", 0.0604, 0.5239, 0.8512], ["H", "4c", 0.0409, 0.3833, 0.9136], ["H", "4c", 0.0087, 0.8577, 0.9247], ["H", "4c", 0.0505, 0.3205, 0.3962], ["H", "4c", 0.0638, 0.721, 0.6754], ["H", "4c", 0.115, 0.921, 0.1764], ["H", "4c", 0.0825, 0.8533, 0.6031], ["H", "4c", 0.1003, 0.1087, 0.9523], ["H", "4c", 0.0996, 0.6658, 0.2159], ["H", "4c", 0.1496, 0.7565, 0.8627], ["H", "4c", 0.1844, 0.5363, 0.0068], ["H", "4c", 0.1669, 0.6731, 0.0723], ["H", "4c", 0.2304, 0.2819, 0.681], ["H", "4c", 0.2188, 0.5433, 0.5933], ["H", "4c", 0.2385, 0.7906, 0.9526], ["H", "4c", 0.2447, 0.0881, 0.5988], ["H", "4c", 0.2429, 0.4729, 0.4769], ["H", "4c", 0.2172, 0.5367, 0.7225], ["O", "4c", 0.2473, 0.3079, 0.5242], ["N", "4c", 0.2443, 0.5729, 0.4558]], "relaxed_in": "r²SCAN+rVV10", "starting_structure": "a measured one from the Crystallography Open Database"}, "values": {"sites": {"C1": {"Vzz_1e21_V_per_m2": 2.85, "asymmetry": 0.1}, "C2": {"Vzz_1e21_V_per_m2": 0.62, "asymmetry": 0.45}, "C3": {"Vzz_1e21_V_per_m2": 2.87, "asymmetry": 0.33}, "C4": {"Vzz_1e21_V_per_m2": 2.55, "asymmetry": 0.23}, "C5": {"Vzz_1e21_V_per_m2": 1.9, "asymmetry": 0.2}, "C6": {"Vzz_1e21_V_per_m2": 2.62, "asymmetry": 0.15}, "C7": {"Vzz_1e21_V_per_m2": 1.86, "asymmetry": 0.24}, "C8": {"Vzz_1e21_V_per_m2": 2.77, "asymmetry": 0.27}, "C9": {"Vzz_1e21_V_per_m2": 0.36, "asymmetry": 0.49}, "C10": {"Vzz_1e21_V_per_m2": 1.88, "asymmetry": 0.44}, "C11": {"Vzz_1e21_V_per_m2": 2.7, "asymmetry": 0.21}, "C12": {"Vzz_1e21_V_per_m2": 0.28, "asymmetry": 0.9}, "C13": {"Vzz_1e21_V_per_m2": 0.57, "asymmetry": 0.18}, "C14": {"Vzz_1e21_V_per_m2": 3.73, "asymmetry": 0.36}, "H1": {"Vzz_1e21_V_per_m2": 2.75, "asymmetry": 0.03, "isotope": "2H", "quadrupole_coupling_size_MHz": 0.19, "highest_NQR_line_MHz": 0.144}, "H2": {"Vzz_1e21_V_per_m2": 2.83, "asymmetry": 0.03, "isotope": "2H", "quadrupole_coupling_size_MHz": 0.196, "highest_NQR_line_MHz": 0.148}, "H3": {"Vzz_1e21_V_per_m2": 2.79, "asymmetry": 0.03, "isotope": "2H", "quadrupole_coupling_size_MHz": 0.193, "highest_NQR_line_MHz": 0.146}, "H4": {"Vzz_1e21_V_per_m2": 2.8, "asymmetry": 0.02, "isotope": "2H", "quadrupole_coupling_size_MHz": 0.194, "highest_NQR_line_MHz": 0.146}, "H5": {"Vzz_1e21_V_per_m2": 2.78, "asymmetry": 0.1, "isotope": "2H", "quadrupole_coupling_size_MHz": 0.192, "highest_NQR_line_MHz": 0.149}, "H6": {"Vzz_1e21_V_per_m2": 2.95, "asymmetry": 0.07, "isotope": "2H", "quadrupole_coupling_size_MHz": 0.204, "highest_NQR_line_MHz": 0.156}, "H7": {"Vzz_1e21_V_per_m2": 2.9, "asymmetry": 0.07, "isotope": "2H", "quadrupole_coupling_size_MHz": 0.2, "highest_NQR_line_MHz": 0.154}, "H8": {"Vzz_1e21_V_per_m2": 2.9, "asymmetry": 0.07, "isotope": "2H", "quadrupole_coupling_size_MHz": 0.2, "highest_NQR_line_MHz": 0.153}, "H9": {"Vzz_1e21_V_per_m2": 2.8, "asymmetry": 0.03, "isotope": "2H", "quadrupole_coupling_size_MHz": 0.193, "highest_NQR_line_MHz": 0.146}, "H10": {"Vzz_1e21_V_per_m2": 2.89, "asymmetry": 0.07, "isotope": "2H", "quadrupole_coupling_size_MHz": 0.2, "highest_NQR_line_MHz": 0.153}, "H11": {"Vzz_1e21_V_per_m2": 2.8, "asymmetry": 0.02, "isotope": "2H", "quadrupole_coupling_size_MHz": 0.194, "highest_NQR_line_MHz": 0.146}, "H12": {"Vzz_1e21_V_per_m2": 2.78, "asymmetry": 0.03, "isotope": "2H", "quadrupole_coupling_size_MHz": 0.192, "highest_NQR_line_MHz": 0.145}, "H13": {"Vzz_1e21_V_per_m2": 2.83, "asymmetry": 0.03, "isotope": "2H", "quadrupole_coupling_size_MHz": 0.196, "highest_NQR_line_MHz": 0.148}, "H14": {"Vzz_1e21_V_per_m2": 2.81, "asymmetry": 0.07, "isotope": "2H", "quadrupole_coupling_size_MHz": 0.194, "highest_NQR_line_MHz": 0.149}, "H15": {"Vzz_1e21_V_per_m2": 2.81, "asymmetry": 0.11, "isotope": "2H", "quadrupole_coupling_size_MHz": 0.194, "highest_NQR_line_MHz": 0.151}, "H16": {"Vzz_1e21_V_per_m2": 2.8, "asymmetry": 0.03, "isotope": "2H", "quadrupole_coupling_size_MHz": 0.194, "highest_NQR_line_MHz": 0.147}, "H17": {"Vzz_1e21_V_per_m2": 3.7, "asymmetry": 0.15, "isotope": "2H", "quadrupole_coupling_size_MHz": 0.256, "highest_NQR_line_MHz": 0.201}, "H18": {"Vzz_1e21_V_per_m2": 2.84, "asymmetry": 0.23, "isotope": "2H", "quadrupole_coupling_size_MHz": 0.196, "highest_NQR_line_MHz": 0.158}, "H19": {"Vzz_1e21_V_per_m2": 2.86, "asymmetry": 0.07, "isotope": "2H", "quadrupole_coupling_size_MHz": 0.198, "highest_NQR_line_MHz": 0.152}, "O": {"Vzz_1e21_V_per_m2": -13.0, "asymmetry": 0.57, "isotope": "17O", "quadrupole_coupling_size_MHz": 8.07, "highest_NQR_line_MHz": 2.29}, "N": {"Vzz_1e21_V_per_m2": -6.63, "asymmetry": 0.37, "Vzz_axis": "at 89° to the line to its nearest atom, an H", "isotope": "14N", "quadrupole_coupling_size_MHz": 3.27, "highest_NQR_line_MHz": 2.76}}}, "ground_state": {"method": "r²SCAN+rVV10", "program": "dft", "energy_above_hull_meV_per_atom": 113, "magnetic_order": "none"}, "notes_on_the_results": {"notes": ["By Löwdin's projections, N's p orbital along the axis of Vzz holds 1.64 electrons, and the two across it 1.29 each on average. These counts move charge from anions to cations, so they compare only between sites with like neighbours, and to about 0.03 electron. In our tests such counts followed large changes of a gradient, but not always those of about 10%.", "Where the asymmetry is near 1, Vzz's sign and axis say little.", "The remaining notes are on the crystal's structure and ground state.", "Its volume ends 7% smaller than in the measured structure from which it began. The calculation leaves out thermal and zero-point expansion."]}, "run_times": {"this_property": ["r²SCAN+rVV10 single point with electric field gradients (70 atoms, 64 k-points): 26 s on 16 vCPUs (Intel Xeon).", "r²SCAN+rVV10 single point (70 atoms, 64 k-points): 84 s on 16 vCPUs (Intel Xeon).", "Together these used 29 vCPU-minutes."]}}